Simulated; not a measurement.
{"formula": "NiPS", "space_group": "Pca2_1", "property": "magnetic ground state among collinear orders", "method": {"name": "r²SCAN", "program": "dft", "known_error": "On metals of V to Ni other than oxides and halides in our tests, it told rightly whether a magnet has a net moment or is an antiferromagnet in 82 of 96, made strong magnets' net moments 14% too large on average, and gave moments to 13 of 22 that have no magnetic order. Its competing phases and elements may have used any of our builds. Put on one zero, their energies agreed within 0.13 meV per atom in nine of ten, but about one magnetic run in fifty ended in another state."}, "notes": ["The moments are spins alone, and a site's is that within a sphere whose radius is about 0.4 of its atom's shortest bond.", "Plain r²SCAN's moments in the antiferromagnetic metals that we tested were about right where the measured ones are large, but 1 to 2 μB too high where those are about 2 μB or less. Plain r²SCAN also gives moments, small or large, to many metals that have no magnetic order."], "caution": "Some of these results are doubtful; see the notes after them.", "values": {"magnetic_order": "antiferromagnetic", "kind_of_order_is_decided_in_this_method": false, "net_moment_μB_per_formula_unit": 0.0, "site_moments_μB": {"Ni": [0.57, -0.57]}, "list_of_orders": [{"order": "parallel spins", "energy_meV_per_magnetic_atom": 0}, {"order": "the ground state's order (spins opposed in none of the Ni–Ni pairs at 3.88 Å, none at 3.96 Å and all at 3.97 Å)", "energy_meV_per_magnetic_atom": 0.2}, {"order": "spins opposed in 1/3 of the Ni–Ni pairs at 3.88 Å, half at 3.96 Å and 1/4 at 3.97 Å", "energy_meV_per_magnetic_atom": 16.4}, {"order": "spins opposed in 1/3 of the Ni–Ni pairs at 3.88 Å, all at 3.96 Å and half at 3.97 Å (0.4 μB on Ni)", "energy_meV_per_magnetic_atom": 20}]}, "structure": {"cell": {"a": 5.547, "b": 5.594, "c": 5.508}, "sites": [["Ni", "4a", 0.0037, 0.2429, 0], ["P", "4a", 0.1115, 0.1337, 0.3868], ["S", "4a", 0.1086, 0.6416, 0.1065]], "relaxed_in": "r²SCAN", "starting_structure": "a calculated one from the Alexandria database"}, "ground_state": {"method": "r²SCAN", "program": "dft", "energy_above_hull_meV_per_atom": 28}, "notes_on_the_results": {"notes": ["By their coarse meshes of k-points, the list's energies can be several meV off.", "The crystal lies 28 meV per atom above another structure of this formula, one built by analogy with a form of PdPS, in space group Pbcn.", "The magnetic order is undecided, since the lowest states are too close to rank with confidence. One of them has a net moment of 0.8 μB per formula unit, and the values are for another. Spins are parallel out to 3.94 Å, and opposed in all of the Ni–Ni pairs at 3.99 Å and in none at 5.51 Å. The spins form (010) layers 2.7 to 2.9 Å apart, two up and two down.", "This is the lowest state found from 17 collinear starts. The list's distances and energies, per Ni, are from rougher runs with fewer k-points, on the structure relaxed from parallel spins. With the two compared states relaxed and with the full k-points, this state lies 1.9 meV per Ni below parallel spins. The list leaves out further states, from +22 up."]}}